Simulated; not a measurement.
{"formula": "Na5Al3F14", "space_group": "P4/mnc", "property": "relaxed structure and formation energy", "method": {"name": "r²SCAN", "program": "dft", "known_error": "On oxides and halides in our tests, it missed measured formation enthalpies by 0.07 eV per atom and volumes by 1% on average. Its competing phases and elements may have used any of our builds. Put on one zero, their energies agreed within 0.13 meV per atom in nine of ten, but about one magnetic run in fifty ended in another state."}, "notes": ["A learned potential took the relaxation's first steps, and DFT finished it. No distortion of lower symmetry was looked for, except any that an order of spins or orbitals brings, so the crystal may be unstable against one.", "The hull is built from a list of measured and predicted phases of these elements, in the same method. Most of those were relaxed by a learned potential and then loosely by DFT, which in a few left the potential's cell as it was.", "A label such as Na1 counts that element's sites, in the structure's order.", "The formation energy is relative to bcc Na, fcc Al and F₂ molecules.", "Our list of phases has no other structure of this formula, so none was compared.", "The gap of a halide in r²SCAN is typically 25 to 35% too narrow, by our tests."], "values": {"formation_energy_eV_per_atom": -3.52, "energy_above_hull_meV_per_atom": 0, "cohesive_energy_eV_per_atom": 4.81, "band_gap_eV": 7.8, "gap_is_direct": false, "least_direct_gap_eV": 7.83, "density_g_per_cm3": 3.06, "volume_Å3_per_atom": 11.4, "magnetic_order": "none", "dimensions_of_bonding": 3, "is_polar": false, "nearest_neighbours_Å": {"Al–F": 1.79, "Na–F": 2.24}, "neighbours": {"Na1": "8 F at 2.57 Å [distorted NaF₈ cube]", "Na2": "8 F (4 at 2.24 to 2.27 and 4 at 2.60 to 2.80 Å) [2 more F at 3.33 Å]", "Al1 and Al2": "6 F at 1.79 to 1.83 Å [AlF₆ octahedron]", "F1": "1 Al at 1.79 Å and 4 Na at 2.60 Å", "F2": "2 Al at 1.80 and 1.83 Å (147° apart) and 2 Na at 2.80 Å", "F3": "1 Al at 1.80 Å and 3 Na (1 at 2.24, 1 at 2.27 and 1 at 2.57 Å)"}, "shortest_distances_of_other_pairs_Å": {"Na–Al": 3.38, "Al–Al": 3.48, "Na–Na": 3.5}, "lowest_mixture_of_other_formulas": [{"formula": "NaAlF4", "space_group": "Cmcm", "share_of_atoms": 0.545, "formation_energy_eV_per_atom": -3.612, "structure_is_from": "the Materials Project"}, {"formula": "Na3AlF6", "space_group": "P2_1/c", "share_of_atoms": 0.455, "formation_energy_eV_per_atom": -3.403, "structure_is_from": "the Materials Project"}], "energy_above_that_mixture_meV_per_atom": -4}, "measured": ["Measured at an unlisted temperature: a = 7.014 Å and c = 10.402 Å (Jacoboni et al., Journal of Solid State Chemistry, 1981; COD 9012139). The relaxed volume is 2.0% smaller. In the measured cell, the relaxed fractional coordinates put every atom within 0.07 Å of its measured place.", "The measured hardness is 1.58 GPa, a Vickers hardness, by indentation, on a pure natural sample (Pauly, Bulletin of the Geological Society of Denmark, 1985).", "The measured heat capacity is 20.63 J/(K·mol of atoms), at 298 K (assessed by Robie and Hemingway, U.S. Geological Survey Bulletin 2131, 1995).", "The measured standard entropy is 23.42 J/(K·mol of atoms), at 298 K (assessed by Robie and Hemingway, U.S. Geological Survey Bulletin 2131, 1995).", "The measured refractive index is 1.342, for visible light polarised along c (quoted by Fleischer et al., U.S. Geological Survey Bulletin 1627, 1984).", "The measured refractive index is 1.349, for visible light polarised in the basal plane (quoted by Fleischer et al., U.S. Geological Survey Bulletin 1627, 1984).", "Measured: density 2.998 g/cm³ (chiolite, X-ray density).", "Measured: density 3 g/cm³ (chiolite, 298 K).", "Measured: density 2.9 g/cm³ (chiolite).", "Measured: formation enthalpy -7581.4 kJ/mol (chiolite, single crystal, 298.15 K, solid-electrolyte emf).", "Measured: formation enthalpy -7580 kJ/mol (298 K, thermochemical tables).", "Measured: volume 11.63 Å³/atom (diffraction)."], "structure": {"cell": {"a": 6.952, "c": 10.375}, "sites": [["Na", "2a", 0, 0, 0], ["Na", "8g", 0.2199, 0.7199, 0.25], ["Al", "2b", 0, 0, 0.5], ["Al", "4c", 0, 0.5, 0], ["F", "4e", 0, 0, 0.3272], ["F", "8h", 0.2522, 0.5735, 0], ["F", "16i", 0.0413, 0.3197, 0.1207]], "relaxed_in": "r²SCAN", "before_relaxation": {"source": "a measured one from the Crystallography Open Database", "space_group": "P4/mnc", "cell": {"a": 7.014, "c": 10.402}, "sites": [["Na", "2a", 0, 0, 0], ["Na", "8g", 0.2232, 0.7232, 0.25], ["Al", "2b", 0, 0, 0.5], ["Al", "4c", 0, 0.5, 0], ["F", "4e", 0, 0, 0.3289], ["F", "8h", 0.2523, 0.5642, 0], ["F", "16i", 0.0364, 0.3206, 0.1198]]}}, "notes_on_the_results": {"notes": ["Through its 8 F, Na1 shares edges with 8 Na and 4 Al. Through its 8 F, Na2 shares edges with 6 Na and 4 Al, and corners with 4 Na and 2 Al. Through its 6 F, Al1 shares edges with 8 Na, and corners with 4 Al (Al–F–Al 147°). Through its 6 F, Al2 shares edges with 6 Na, and corners with 4 Na and 2 Al (Al–F–Al 147°).", "The relaxed crystal is itself among the listed phases, one from the Materials Project, and the Materials Project or the COD lists a sample in its space group.", "No moments survive from a start with parallel spins.", "The band gap is indirect, from M to Γ. The least direct gap lies at Γ."]}, "run_times": {"relaxation_and_ground_state": ["The learned potential PET-MAD, first guess at the structure, which DFT may not use (44 atoms): 10 s on 4 vCPUs (Intel Xeon).", "r²SCAN single point, 2 runs (44 atoms): 40 s (72 k-points) and 46 s (36 k-points, spin-polarised) on 16 vCPUs (Intel Xeon).", "r²SCAN relaxation (44 atoms, 36 k-points, 4 steps): 16 s on 16 vCPUs (Intel Xeon).", "r²SCAN single point with band energies, 2 runs (44 atoms, 36 k-points): 15 s (bands at 15 k-points) and 25 s (bands at 34 k-points) on 16 vCPUs.", "Together these used 39 vCPU-minutes."]}}